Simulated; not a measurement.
{"formula": "Sc4HfZr3", "space_group": "Pmn2_1", "property": "relaxed structure and formation energy", "method": {"name": "r²SCAN", "program": "dft", "known_error": "On alloys and other crystals with few anions or none in our tests, it missed measured formation enthalpies by 0.05 eV per atom and volumes by 1.5% on average. Its competing phases and elements may have used any of our builds. Put on one zero, their energies agreed within 0.13 meV per atom in nine of ten, but about one magnetic run in fifty ended in another state."}, "notes": ["A learned potential took the relaxation's first steps, and DFT finished it. No distortion of lower symmetry was looked for, except any that an order of spins or orbitals brings, so the crystal may be unstable against one.", "In our tests the cohesive energies of 22 transition metals missed by 0.4 eV per atom on average, and a compound carries its elements' errors in proportion.", "The states at the Fermi level are averaged over about 0.1 eV.", "A label such as Sc1 counts that element's sites, in the structure's order.", "The formation energy is relative to hcp Sc (ferromagnetic in r²SCAN, unlike the real metal; the moments lower that metal by about 40 meV per Sc atom), hcp Hf and ω-Zr (lower in r²SCAN than its usual form).", "Our list of phases has no other structure of this formula, so none was compared."], "values": {"formation_energy_eV_per_atom": 0.008, "energy_above_hull_meV_per_atom": 28, "cohesive_energy_eV_per_atom": 4.94, "band_gap_eV": 0.0, "states_at_fermi_level_per_eV_per_atom": 1.22, "unenhanced_sommerfeld_coefficient_mJ_per_K2_per_mol_of_atoms": 2.87, "density_g_per_cm3": 5.5, "volume_Å3_per_atom": 23.84, "magnetic_order": "none", "formation_energy_with_spin_orbit_eV_per_atom": 0.006, "band_gap_with_spin_orbit_eV": 0.0, "states_at_fermi_level_with_spin_orbit_per_eV_per_atom": 1.21, "dimensions_of_bonding": 3, "is_polar": true, "nearest_neighbours_Å": {"Hf–Zr": 3.14, "Zr–Zr": 3.14, "Sc–Hf": 3.17, "Sc–Zr": 3.18}, "neighbours": {"Sc1": "4 Zr (2 at 3.19, 1 at 3.22 and 1 at 3.32 Å), 6 Sc at 3.20 to 3.33 Å and 2 Hf at 3.22 and 3.42 Å [anticuboctahedron]", "Sc2": "4 Zr (2 at 3.18, 1 at 3.21 and 1 at 3.43 Å), 2 Hf at 3.20 and 3.34 Å and 6 Sc at 3.22 to 3.33 Å [anticuboctahedron]", "Sc3": "1 Hf at 3.17 Å, 5 Zr at 3.19 to 3.43 Å and 6 Sc at 3.20 to 3.32 Å [anticuboctahedron]", "Hf": "6 Zr (4 at 3.14 and 2 at 3.21 Å) and 6 Sc at 3.17 to 3.42 Å [anticuboctahedron]", "Zr1": "4 Zr at 3.14 Å, 6 Sc at 3.19 to 3.43 Å and 2 Hf at 3.21 Å [anticuboctahedron]", "Zr2": "2 Hf at 3.14 Å, 4 Zr (2 at 3.14 and 2 at 3.20 Å) and 6 Sc at 3.18 to 3.43 Å [anticuboctahedron]"}, "lowest_mixture_of_other_formulas": [{"formula": "ScHfZr4", "space_group": "Immm", "share_of_atoms": 0.562, "formation_energy_eV_per_atom": -0.035, "structure_is_from": "OQMD"}, {"formula": "Sc", "share_of_atoms": 0.4}, {"formula": "ScHf5", "space_group": "P-62m", "share_of_atoms": 0.037, "formation_energy_eV_per_atom": -0.006, "structure_is_from": "the Materials Project"}], "energy_above_that_mixture_meV_per_atom": 28}, "structure": {"cell": {"a": 10.221, "b": 6.636, "c": 5.625}, "sites": [["Sc", "2a", 0, 0.1317, 0], ["Sc", "2a", 0, 0.8665, 0.4971], ["Sc", "4b", 0.2486, 0.8677, 0.8524], ["Hf", "2a", 0, 0.6162, 0.0116], ["Zr", "2a", 0, 0.3832, 0.5109], ["Zr", "4b", 0.2498, 0.3845, 0.8369]], "relaxed_in": "r²SCAN", "before_relaxation": {"source": "a calculated one from the Alexandria database", "space_group": "Pmn2_1", "cell": {"a": 10.249, "b": 6.577, "c": 5.61}, "sites": [["Sc", "2a", 0, 0.1306, 0], ["Sc", "2a", 0, 0.8679, 0.4981], ["Sc", "4b", 0.2489, 0.8686, 0.8486], ["Hf", "2a", 0, 0.617, 0.0106], ["Zr", "2a", 0, 0.3826, 0.5103], ["Zr", "4b", 0.2498, 0.3832, 0.8352]]}}, "notes_on_the_results": {"notes": ["The values with spin–orbit coupling rest on a further run, with no atom moved. All the others leave it out. The coupling's change in the states at the Fermi level is only rough, above all near a band's edge, since its tetrahedra aren't corrected for the bands' curvature.", "The hull is built from a list of measured and predicted phases of these elements, in the same method. Most of those were relaxed by a learned potential and then loosely by DFT, which in a few left the potential's cell as it was. Where a further search of such a phase's structure and magnetic order ended lower and lowers the hull, that result counts.", "The relaxed crystal is itself among the listed phases, one from Alexandria.", "No lower state came from starting with parallel or opposed spins."]}, "run_times": {"relaxation_and_ground_state": ["The learned potential PET-MAD, first guess at the structure, which DFT may not use (16 atoms): 13 s on 4 vCPUs (AMD EPYC).", "r²SCAN single point, 3 runs (16 atoms): from 22 s (96 k-points, light settings) to 52 s (24 k-points, spin-polarised) on 4 vCPUs (AMD EPYC), summing to 99 s.", "r²SCAN single point, 18 runs: from 19 s (16 atoms, 90 k-points, spin-polarised, light settings) to 55 s (32 atoms, 48 k-points, spin-polarised, light settings) on 16 vCPUs (AMD EPYC), summing to 8.9 min.", "r²SCAN relaxation (16 atoms, 108 k-points, 5 steps): 23 s on 16 vCPUs (AMD EPYC).", "r²SCAN single point with band energies (16 atoms, 120 k-points, bands at 135 k-points): 45 s on 16 vCPUs (AMD EPYC).", "r²SCAN single point with density of states (16 atoms, 75 k-points, 600-point k-mesh for the density of states): 31 s on 16 vCPUs (AMD EPYC).", "r²SCAN+SOC single point with density of states (16 atoms, 75 k-points, 600-point k-mesh for the density of states): 2.0 min on 16 vCPUs (AMD EPYC).", "Together these used 3.5 vCPU-hours."]}}